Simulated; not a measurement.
{"formula": "C11H15N3O6S", "space_group": "P2_1", "property": "electric field gradients and quadrupole couplings", "method": {"name": "r²SCAN+rVV10", "program": "dft", "known_error": "In our tests on 74 crystals, 83 quadrupole couplings of various elements lay typically 10% from the measured ones, and within 25% four times in five, though small ones can be far off."}, "notes": ["The gradients are for atoms at rest. Vzz is the tensor's principal value of largest size. A coupling is the size of eQVzz/h, for the isotope's tabulated quadrupole moment Q (Stone, IAEA, INDC(NDS)-0833, 2021). A site's number counts its element's sites in the structure's order.", "Our tests had no ²H, and no ¹⁴N in a molecule. Where water or a CH₃, NH₃ or NH₄ group turns, a measured coupling is an average, and can be far smaller.", "The remaining notes are on the crystal's structure and ground state.", "In a crystal of molecules, the gap in r²SCAN+rVV10 was typically 35 to 45% narrower than by G₀W₀ in our tests."], "caution": "Some of these results are doubtful; see the notes after them.", "values": {"sites": {"C1": {"Vzz_1e21_V_per_m2": 4.34, "asymmetry": 0.39}, "C2": {"Vzz_1e21_V_per_m2": 3.46, "asymmetry": 0.36}, "C3": {"Vzz_1e21_V_per_m2": -3.16, "asymmetry": 1.0}, "C4": {"Vzz_1e21_V_per_m2": 2.05, "asymmetry": 0.31}, "C5": {"Vzz_1e21_V_per_m2": -3.49, "asymmetry": 0.77}, "C6": {"Vzz_1e21_V_per_m2": 1.54, "asymmetry": 0.37}, "C7": {"Vzz_1e21_V_per_m2": 1.98, "asymmetry": 0.94}, "C8": {"Vzz_1e21_V_per_m2": -1.4, "asymmetry": 0.77}, "C9": {"Vzz_1e21_V_per_m2": 1.35, "asymmetry": 0.75}, "C10": {"Vzz_1e21_V_per_m2": 2.13, "asymmetry": 0.67}, "C11": {"Vzz_1e21_V_per_m2": -4.13, "asymmetry": 0.57}, "H1": {"Vzz_1e21_V_per_m2": 2.66, "asymmetry": 0.02, "isotope": "2H", "quadrupole_coupling_size_MHz": 0.184, "highest_NQR_line_MHz": 0.139}, "H2": {"Vzz_1e21_V_per_m2": 2.64, "asymmetry": 0.08, "isotope": "2H", "quadrupole_coupling_size_MHz": 0.183, "highest_NQR_line_MHz": 0.141}, "H3": {"Vzz_1e21_V_per_m2": 2.56, "asymmetry": 0.06, "isotope": "2H", "quadrupole_coupling_size_MHz": 0.177, "highest_NQR_line_MHz": 0.135}, "H4": {"Vzz_1e21_V_per_m2": 2.68, "asymmetry": 0.19, "isotope": "2H", "quadrupole_coupling_size_MHz": 0.185, "highest_NQR_line_MHz": 0.148}, "H5": {"Vzz_1e21_V_per_m2": 2.59, "asymmetry": 0.03, "isotope": "2H", "quadrupole_coupling_size_MHz": 0.179, "highest_NQR_line_MHz": 0.135}, "H6": {"Vzz_1e21_V_per_m2": 2.73, "asymmetry": 0.09, "isotope": "2H", "quadrupole_coupling_size_MHz": 0.188, "highest_NQR_line_MHz": 0.145}, "H7": {"Vzz_1e21_V_per_m2": 2.79, "asymmetry": 0.04, "isotope": "2H", "quadrupole_coupling_size_MHz": 0.193, "highest_NQR_line_MHz": 0.146}, "H8": {"Vzz_1e21_V_per_m2": 3.54, "asymmetry": 0.16, "isotope": "2H", "quadrupole_coupling_size_MHz": 0.245, "highest_NQR_line_MHz": 0.193}, "H9": {"Vzz_1e21_V_per_m2": 3.66, "asymmetry": 0.11, "isotope": "2H", "quadrupole_coupling_size_MHz": 0.253, "highest_NQR_line_MHz": 0.197}, "H10": {"Vzz_1e21_V_per_m2": 2.72, "asymmetry": 0.03, "isotope": "2H", "quadrupole_coupling_size_MHz": 0.188, "highest_NQR_line_MHz": 0.142}, "H11": {"Vzz_1e21_V_per_m2": 2.85, "asymmetry": 0.09, "isotope": "2H", "quadrupole_coupling_size_MHz": 0.197, "highest_NQR_line_MHz": 0.152}, "H12": {"Vzz_1e21_V_per_m2": 2.55, "asymmetry": 0.08, "isotope": "2H", "quadrupole_coupling_size_MHz": 0.176, "highest_NQR_line_MHz": 0.135}, "H13": {"Vzz_1e21_V_per_m2": 2.63, "asymmetry": 0.03, "isotope": "2H", "quadrupole_coupling_size_MHz": 0.181, "highest_NQR_line_MHz": 0.137}, "H14": {"Vzz_1e21_V_per_m2": 2.54, "asymmetry": 0.04, "isotope": "2H", "quadrupole_coupling_size_MHz": 0.176, "highest_NQR_line_MHz": 0.133}, "H15": {"Vzz_1e21_V_per_m2": 2.56, "asymmetry": 0.04, "isotope": "2H", "quadrupole_coupling_size_MHz": 0.177, "highest_NQR_line_MHz": 0.134}, "O1": {"Vzz_1e21_V_per_m2": -14.0, "asymmetry": 0.37, "isotope": "17O", "quadrupole_coupling_size_MHz": 8.66, "highest_NQR_line_MHz": 2.53}, "O2": {"Vzz_1e21_V_per_m2": 18.6, "asymmetry": 0.96, "isotope": "17O", "quadrupole_coupling_size_MHz": 11.5, "highest_NQR_line_MHz": 3.06}, "O3": {"Vzz_1e21_V_per_m2": 16.5, "asymmetry": 0.92, "isotope": "17O", "quadrupole_coupling_size_MHz": 10.2, "highest_NQR_line_MHz": 2.73}, "O4": {"Vzz_1e21_V_per_m2": 12.0, "asymmetry": 0.04, "isotope": "17O", "quadrupole_coupling_size_MHz": 7.46, "highest_NQR_line_MHz": 2.24}, "O5": {"Vzz_1e21_V_per_m2": 12.2, "asymmetry": 0.15, "isotope": "17O", "quadrupole_coupling_size_MHz": 7.53, "highest_NQR_line_MHz": 2.25}, "O6": {"Vzz_1e21_V_per_m2": -13.4, "asymmetry": 0.64, "isotope": "17O", "quadrupole_coupling_size_MHz": 8.29, "highest_NQR_line_MHz": 2.33}, "N1": {"Vzz_1e21_V_per_m2": -10.7, "asymmetry": 0.19, "Vzz_axis": "at 68° to the line to its nearest atom, an H", "isotope": "14N", "quadrupole_coupling_size_MHz": 5.27, "highest_NQR_line_MHz": 4.2}, "N2": {"Vzz_1e21_V_per_m2": -5.85, "asymmetry": 0.52, "Vzz_axis": "at 90° to the line to its nearest atom, an H", "isotope": "14N", "quadrupole_coupling_size_MHz": 2.89, "highest_NQR_line_MHz": 2.54}, "N3": {"Vzz_1e21_V_per_m2": -7.19, "asymmetry": 0.05, "Vzz_axis": "at 87° to its shortest bond (to C)", "isotope": "14N", "quadrupole_coupling_size_MHz": 3.56, "highest_NQR_line_MHz": 2.71}, "S": {"Vzz_1e21_V_per_m2": -2.28, "asymmetry": 0.07, "isotope": "33S", "quadrupole_coupling_size_MHz": 3.82, "highest_NQR_line_MHz": 1.91}}}, "structure": {"cell": {"a": 5.277, "b": 7.062, "c": 17.137, "beta": 92.26}, "sites": [["C", "2a", 0.0337, -0.0226, 0.2354], ["C", "2a", 0.0345, 0.2858, 0.732], ["C", "2a", 0.1744, 0.6873, 0.538], ["C", "2a", 0.1935, 0.0899, 0.0475], ["C", "2a", 0.224, 0.2488, 0.2912], ["C", "2a", 0.2977, 0, 0.2038], ["C", "2a", 0.2876, 0.2838, 0.0744], ["C", "2a", 0.3462, 0.2144, 0.2125], ["C", "2a", 0.3567, 0.539, 0.5507], ["C", "2a", 0.4165, 0.878, 0.6344], ["C", "2a", 0.4453, 0.0647, 0.3982], ["H", "2a", -0.0112, 0.0764, 0.0526], ["H", "2a", 0.0538, 0.1846, 0.7803], ["H", "2a", 0.1102, 0.5167, 0.8093], ["H", "2a", 0.1211, 0.9727, 0.5637], ["H", "2a", 0.1448, 0.391, 0.2952], ["H", "2a", 0.22, 0.2979, 0.7065], ["H", "2a", 0.2068, 0.3904, 0.0351], ["H", "2a", 0.2224, 0.4615, 0.1638], ["H", "2a", 0.2819, 0.6593, 0.311], ["H", "2a", 0.2462, 0.0581, 0.9878], ["H", "2a", 0.3253, 0.4054, 0.5212], ["H", "2a", 0.3016, 0.9576, 0.3862], ["H", "2a", 0.4381, 0.9208, 0.2396], ["H", "2a", 0.4498, 0.7468, 0.7845], ["H", "2a", 0.4955, 0.2904, 0.0701], ["O", "2a", -0.019, 0.6782, 0.4955], ["O", "2a", 0.0305, 0.1156, 0.2979], ["O", "2a", 0.1316, 0.7233, 0.329], ["O", "2a", 0.2072, 0.7342, 0.097], ["O", "2a", 0.3903, 0.4153, 0.9047], ["O", "2a", 0.4371, 1.0214, 0.6754], ["N", "2a", 0.205, 0.3207, 0.1529], ["N", "2a", 0.2286, 0.8547, 0.5786], ["N", "2a", 0.4158, 0.2287, 0.3562], ["S", "2a", 0.3394, 0.9129, 0.1072]], "relaxed_in": "r²SCAN+rVV10", "starting_structure": "a measured one from the Crystallography Open Database"}, "ground_state": {"method": "r²SCAN+rVV10", "program": "dft", "energy_above_hull_meV_per_atom": 230, "magnetic_order": "none"}, "notes_on_the_results": {"notes": ["By Löwdin's projections, N1's p orbital along the axis of Vzz holds 1.74 electrons, and the two across it 1.18 each on average; N2's p orbital along the axis of Vzz holds 1.55 electrons, and the two across it 1.25 each on average; N3's p orbital along the axis of Vzz holds 1.54 electrons, and the two across it 1.19 each on average. These counts move charge from anions to cations, so they compare only between sites with like neighbours, and to about 0.03 electron. In our tests such counts followed large changes of a gradient, but not always those of about 10%.", "Where the asymmetry is near 1, Vzz's sign and axis say little.", "The remaining notes are on the crystal's structure and ground state.", "The crystal's relaxation moved far from the starting structure."]}, "run_times": {"this_property": ["r²SCAN+rVV10 single point with electric field gradients (72 atoms, 70 k-points): 85 s on 16 vCPUs (Intel Xeon).", "r²SCAN+rVV10 single point (72 atoms, 70 k-points): 1.8 min on 16 vCPUs (Intel Xeon).", "Together these used 51 vCPU-minutes."]}}